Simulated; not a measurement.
{"formula": "CdSiAsP", "space_group": "I2_12_12_1", "property": "large polarons", "method": {"name": "r²SCAN, by Fröhlich's model and Feynman's solution of it, from the band masses, the Born charges and the vibrations at Γ", "program": "dft", "known_error": "In our tests on six simple semiconductors and halides, the electrons' coupling lay within 20% of the value that follows from measurements in five (listed by Devreese, arXiv:cond-mat/0004497) and was half of it in CuCl (whose measured phonon we took from memory), and holes, edges of d or f bands and compounds of Pb, Bi or Po weren't tested."}, "notes": ["Spin–orbit coupling is left out. Where an edge is made of the levels of As, other than s levels, it can change that carrier's mass severalfold, and the other values change with the mass.", "Masses are in electron masses, at the polar phonons' energy from each band edge, and α is the Fröhlich coupling. The model leaves out short-range forces, which can trap a carrier whatever its α.", "Here k is in the reciprocal vectors of the cell that is given.", "The remaining notes are on the crystal's structure and ground state.", "The gap in r²SCAN is typically 20 to 30% too narrow, by our tests."], "caution": "Some of these results are doubtful; see the notes after them.", "values": {"electron_frohlich_coupling": 0.218, "electron_polaron_binding_meV": 7.4, "electron_polaron_mass_m_e": 0.33, "hole_frohlich_coupling": 0.216, "hole_polaron_binding_meV": 7.3, "hole_polaron_mass_m_e": 0.32, "mean_longitudinal_polar_phonon_meV": 34}, "structure": {"cell": {"a": 5.765, "b": 5.845, "c": 10.705}, "sites": [["Cd", "4c", 0, 0.25, 0.1172], ["Si", "4c", 0, 0.25, 0.6209], ["As", "4a", 0.2882, 0, 0.25], ["P", "4b", 0.25, 0.5486, 0]], "relaxed_in": "r²SCAN", "starting_structure": "a calculated one, made by putting other elements into a structure from the Materials Project or the Crystallography Open Database and relaxing it with the learned potential PET-OMat"}, "ground_state": {"method": "r²SCAN", "program": "dft", "energy_above_hull_meV_per_atom": 6, "magnetic_order": "none"}, "notes_on_the_results": {"notes": ["ε∞ is 10.42 and ε₀ is 12.9, and 1/ε∞ − 1/ε₀, as a mean over directions, is 0.0188. The longitudinal polar modes that screen most lie between 15 and 59 meV. One mean stands for them only roughly.", "Electrons, at Γ: the conductivity mass is 0.32, and α uses ⟨√m⟩² = 0.31. Summed over the polar modes, α is 0.22, and with a mean phonon of 34 meV the length √(ħ/2mω) is 19.0 Å. The polaron is bound by 7.4 meV, and its mass is 0.33. Another valley at a point near k = (0.19, 0, 1), 0.09 eV further from the gap, is left out.", "Holes, at Γ: the conductivity mass is 0.31, and α uses ⟨√m⟩² = 0.30. Summed over the polar modes, α is 0.22, and with a mean phonon of 34 meV the length √(ħ/2mω) is 19.4 Å. The polaron is bound by 7.3 meV, and its mass is 0.32. With the band's anisotropy, the coupling adds to the polaron's mass, to first order, as α = 0.25 would in a round band. By direction and band, the masses run from about 0.12 to 0.46 or more, so one mass stands for them only roughly.", "Each band within 0.12 eV of an edge is calculated out to 0.4 Å⁻¹ from it, and interpolated smoothly between the calculated directions. The conductivity mass is from the carriers' mean squared speed in those bands, by Boltzmann's weights. Their kT is set to two fifths of the phonons' energy, so that a parabolic band's current would be carried at that energy.", "For the coupling and the range of masses, a band is taken as a parabola in each direction, which understates α and the polaron's mass where it flattens further out. Where it doesn't reach the phonons' energy, the parabola is fitted where it comes nearest to that, and is rough. In the coupling, a split-off band counts by its Boltzmann factor at 300 K, or is left out if it's over 0.04 eV away and flat in some direction. A polaron's mass is the conductivity mass times the factor that Feynman's whole solution gives for the ellipsoid that best fits its band.", "With so narrow a calculated gap, ε∞ and a light band's mass can be far off, and the polarons' values with them."]}, "run_times": {"this_property": ["r²SCAN DFPT Γ-point phonons, permittivity and Born charges with their ground state (8 atoms, 128 k-points, 960-point non-uniform k-mesh for the field's response in a reduced basis): 6.5 min on 16 vCPUs (AMD EPYC).", "r²SCAN single point with band energies, 5 runs (8 atoms, 72 k-points): from 8 s (bands at 7 k-points) to 19 s (bands at 56 k-points) on 4 vCPUs (AMD EPYC), summing to 56 s.", "Together these used 1.8 vCPU-hours."]}}